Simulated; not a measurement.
{"title": "an adsorbed RhCl taking Cl from the terrace, and leaving as RhCl₂, on Rh(111) with 4 Cl on the cell's terrace", "sort": "a metal adatom's uptake of a ligand, and its desorption", "process": "chemical etching, by neutral molecules or atoms in a vacuum, with no ions, light or solvent", "equation": "*RhCl + *Cl → RhCl₂(g)", "notation": "A star marks an atom or group that is bound to the metal, and (g) one molecule in the gas. The adatom is written with every ligand that touches it, whether or not that also touches the terrace.", "surface": "Rh(111), with one Rh adatom as *RhCl, and 4 further Cl on the terrace in each cell (4.0 per nm²). A learned potential relaxed 240 arrangements, and DFT 3 of the lowest that have just those ligands on the adatom, a further Cl near it and a whole terrace. The lowest that kept those ligands and the terrace in DFT is used, and another form may be lower.", "series": [{"series": "A metal's adatom takes a ligand from the terrace and desorbs (the element that it takes: Cl; the atoms of that element that it already has: 1; its other ligands, which are O atoms: 0; the atoms of that element on the cell's terrace: 4)", "what_changes": "the metal and its face", "here": "Rh on Rh(111)"}, {"series": "A metal's adatom takes a ligand from the terrace and desorbs (the metal and its face: Rh on Rh(111); the atoms of that element that it already has: 1; its other ligands, which are O atoms: 0; the atoms of that element on the cell's terrace: 4)", "what_changes": "the element that it takes", "here": "Cl"}, {"series": "A metal's adatom takes a ligand from the terrace and desorbs (the metal and its face: Rh on Rh(111); the element that it takes: Cl; its other ligands, which are O atoms: 0; the atoms of that element on the cell's terrace: 4)", "what_changes": "the atoms of that element that it already has", "here": 1}, {"series": "A metal's adatom takes a ligand from the terrace and desorbs (the metal and its face: Rh on Rh(111); the element that it takes: Cl; the atoms of that element that it already has: 1; its other ligands, which are O atoms: 0)", "what_changes": "the atoms of that element on the cell's terrace", "here": 4}], "method": {"slab": "The slab was cut from the bulk crystal, with 4 atomic layers. The lowest 2 are held at the bulk's places. For this record DFT relaxed all but the 32 held atoms of the slab's 70 (Rh₆₅Cl₅), in a periodic cell of 10.71 by 10.71 Å at 120° (0.99 nm²) that is 22.5 Å high.", "dft": "Plane-wave PAW DFT, with a cutoff of 510 eV (around which the plane waves fade out), a 3×3 mesh of k-points centred on Γ, Gaussian smearing of 0.2 eV and a dipole correction. Each gas is one molecule in a box, at the same cutoff. Structures were converged on r²SCAN+rVV10's own forces, to 0.03 eV/Å unless a doubt says otherwise, by our optimiser, in which a learned potential only chooses the next point. Each energy is then a single point with a search for lower electronic states, magnetic ones included. That search keeps the metal's magnetic order. The values on a finer k-mesh are single points on the same structures.", "search": "Paths were searched with the potential PET-MAD (PET-MAD-S 1.6, learned from r²SCAN without spin), with D3(BJ) added. From 4 choices of reacting atoms it relaxed 388 poses with the bonds half made, tried to climb from 58 of them to saddles, and drove the bonds from 40 other starts, and found 53 paths, repeats included. The choices were of these sorts: with Cl pulled along the terrace; with Cl pulled off the terrace. 7 of the lowest paths were then tried in DFT. The record gives the lowest, preferring those without side reactions. Each saddle has a negative curvature in DFT, and was followed down on both sides. A lower path, or another reaction altogether, may exist. Beside those counts, a second search from 68 new starts, with another learned potential, offered DFT one further path.", "zero_point_terms": "They are harmonic, from the vibrations of 8 atoms at and around the reacting bonds, with all the others held.", "warnings": "The optimiser's points go through the program's interface for dynamics, which can warn of a trajectory's energy whenever the search jumps to an unrelated structure. A real change of electronic state at a given structure shows against its single point, and is then listed as a doubt."}, "known_errors": ["This sort of step hasn't been checked against measurements. In a related check of 14 measured bonds of H, O, Cl and I atoms to metals, r²SCAN+rVV10 overbound by a mean 12% (28% in the four with a halogen), where RPBE erred by 5%.", "In 25 such steps whose site and path were searched again, from other seeds and harder, the barrier moved by a mean 0.09 eV (16%). It fell by 0.1 to 0.2 eV in four, and rose by 0.1 to 0.5 eV in six. ", "Energies are electronic ones, extrapolated to no smearing, with no zero-point, thermal or entropy terms and no spin–orbit coupling. They hold for this slab and coverage, and the slab's size wasn't varied for this case.", "The adatom stands for one that a step edge, an ion or earlier etching has supplied, and the cost of making it isn't included. Real metals often etch through a thicker reacted layer, or as dimers and trimers, which weren't calculated."], "doubts": ["The leaving molecule has an open shell, for which semilocal DFT without spin–orbit coupling is less sure. That bears only on the energies to the gas.", "Some of these results are doubtful; see the notes after them."], "reacting_bonds": {"mechanism_searched": "The adatom binds one more Cl, which may also stay bound to the terrace. The path ends at the adsorbed RhCl₂, if that has a minimum, and the desorption is then given only as an energy.", "bonds_to_form": ["Rh65–Cl67"], "bonds_free_to_break_or_stay": ["Rh57–Cl67", "Rh53–Cl67"]}, "outcome": "One saddle was found on the path. The step's largest rise is from the path's end to the products apart. The barrier counts from before a move of 2.2 Å to the path's start, whose own saddle wasn't located. At the path's end the new ligand is on 1 terrace atom.", "values": [{"quantity": "barrier", "definition": "The energy of the saddle less that of the surface before the step.", "eV": {"r²SCAN+rVV10": 0.05, "rev-vdW-DF2": 0.07, "RPBE": 0.06, "r²SCAN+rVV10 on a finer k-mesh": 0.06}, "agreement": "The slab's 2 methods with dispersion span 0.02 eV.", "zero_point_term_to_add_eV": {"r²SCAN+rVV10": -0.01}}, {"quantity": "reverse barrier", "definition": "The energy of the saddle less that of the path's end.", "eV": {"r²SCAN+rVV10": 0.31, "rev-vdW-DF2": 0.34, "RPBE": 0.36, "r²SCAN+rVV10 on a finer k-mesh": 0.32}, "agreement": "The slab's 2 methods with dispersion span 0.03 eV, or 10% of r²SCAN+rVV10's value.", "zero_point_term_to_add_eV": {"r²SCAN+rVV10": -0.02}}, {"quantity": "largest rise", "definition": "Each method's own largest rise from one state to a later one, between the reactants and the products, among the states that it calculated. In r²SCAN+rVV10 it's from the path's end to the products apart.", "eV": {"r²SCAN+rVV10": 4.2, "rev-vdW-DF2": 4.11, "RPBE": 2.4, "r²SCAN+rVV10 on a finer k-mesh": 4.18}, "agreement": "The slab's 2 methods with dispersion span 0.09 eV, or 2% of r²SCAN+rVV10's value.", "zero_point_term_to_add_eV": {"r²SCAN+rVV10": -0.04}}, {"quantity": "reaction energy", "definition": "The energy of the products apart less that of the surface before the step. It's negative where the step releases energy. The surface after is the lowest of 3 relaxed forms.", "eV": {"r²SCAN+rVV10": 3.94, "rev-vdW-DF2": 3.85, "RPBE": 2.1, "r²SCAN+rVV10 on a finer k-mesh": 3.92}, "agreement": "The slab's 2 methods with dispersion agree on the sign, and span 0.09 eV, or 2% of r²SCAN+rVV10's value. RPBE, without dispersion, has the same sign as r²SCAN+rVV10.", "zero_point_term_to_add_eV": {"r²SCAN+rVV10": -0.03}}, {"quantity": "reaction energy before anything leaves", "definition": "The energy of the path's end less that of the surface before the step. The path's end may not be the adsorbed product's lowest form.", "eV": {"r²SCAN+rVV10": -0.26, "rev-vdW-DF2": -0.27, "RPBE": -0.3, "r²SCAN+rVV10 on a finer k-mesh": -0.26}, "zero_point_term_to_add_eV": {"r²SCAN+rVV10": 0.01}}, {"quantity": "desorption energy of what leaves", "definition": "The energy of the products apart less that of the path's end. It includes the surface's relaxation afterwards, and no barrier to it was searched for. The path's end may not be the adsorbed product's lowest form.", "eV": {"r²SCAN+rVV10": 4.2, "rev-vdW-DF2": 4.11, "RPBE": 2.4, "r²SCAN+rVV10 on a finer k-mesh": 4.18}, "agreement": "The slab's 2 methods with dispersion agree on the sign, and span 0.09 eV, or 2% of r²SCAN+rVV10's value. RPBE, without dispersion, has the same sign as r²SCAN+rVV10.", "zero_point_term_to_add_eV": {"r²SCAN+rVV10": -0.04}}, {"quantity": "reaction energy to the lowest adsorbed product found", "definition": "The energy of the lowest adsorbed product of a separate search, to which no path was calculated, less that of the surface before the step. In it the adatom is on 3 terrace atoms, and has Cl at 2.30 Å (on 1 terrace atom) and Cl at 2.31 Å (on 1 terrace atom).", "eV": {"r²SCAN+rVV10": -0.52, "rev-vdW-DF2": -0.47, "RPBE": -0.54, "r²SCAN+rVV10 on a finer k-mesh": -0.52}, "agreement": "The slab's 2 methods with dispersion agree on the sign, and span 0.05 eV, or 10% of r²SCAN+rVV10's value. RPBE, without dispersion, has the same sign as r²SCAN+rVV10."}, {"quantity": "desorption energy from the lowest adsorbed product found", "definition": "The energy of the products apart less that of this adsorbed product. No barrier to it was searched for.", "eV": {"r²SCAN+rVV10": 4.46, "rev-vdW-DF2": 4.31, "RPBE": 2.64, "r²SCAN+rVV10 on a finer k-mesh": 4.44}, "agreement": "The slab's 2 methods with dispersion agree on the sign, and span 0.15 eV, or 3% of r²SCAN+rVV10's value. RPBE, without dispersion, has the same sign as r²SCAN+rVV10."}], "rate_constants": {"about": "log₁₀ of rates in s⁻¹ over one saddle at one site, by harmonic transition-state theory. Each takes its method's energies, and r²SCAN+rVV10's quantum vibrations of the atoms that the zero-point terms cover, with those under 50 cm⁻¹ raised to that. The spread is that of the methods with dispersion. It isn't the whole error, since tunnelling, other paths, anharmonic motion and the other atoms' entropy are left out. None is given where a barrier is too low for the theory, or from a molecule that the method binds by under 3kT. They haven't been checked against measurements, and aren't rates of growth or etching.", "tables": [{"of": "From the surface before the step over the saddle. The products lie above this saddle, so the whole step can be far slower.", "rates": [{"celsius": 25, "log10_per_second": {"r²SCAN+rVV10": null, "rev-vdW-DF2": 11.7, "RPBE": null}}]}, {"of": "Backwards from the path's end over the saddle.", "rates": [{"celsius": 25, "log10_per_second": {"r²SCAN+rVV10": 8.1, "rev-vdW-DF2": 7.7, "RPBE": 7.3}, "spread_in_decades": 0.4}, {"celsius": 250, "log10_per_second": {"r²SCAN+rVV10": 10.3, "rev-vdW-DF2": 10.1, "RPBE": 9.9}, "spread_in_decades": 0.2}, {"celsius": 600, "log10_per_second": {"r²SCAN+rVV10": 11.5, "rev-vdW-DF2": 11.4, "RPBE": 11.3}, "spread_in_decades": 0.1}]}]}, "notes": ["In the surface after the step the other adsorbed Cl atoms are in the lowest arrangement that was relaxed for this record, so the energies to the gas include their rearranging.", "In rev-vdW-DF2 the atoms' moments differ much from r²SCAN+rVV10's in the surface before the step, the saddle, the path's end and the surface after the step.", "In RPBE the atoms' moments differ much from r²SCAN+rVV10's in the surface before the step, the saddle, the path's end and the surface after the step.", "r²SCAN+rVV10 on a finer k-mesh's values are less sure, since the program warned of the surface before the step (unconfirmed state)."], "states": {"about": "All of these are r²SCAN+rVV10's, unless a key names another method. An atom's number is its place in the cell, and a bonded neighbour is any atom within about 1.3 times the sum of the covalent radii, which at a saddle can be a mere contact. Energies count from the surface before the step, with any arriving gas far away. An imaginary wavenumber is from DFT's curvature along a direction that the optimiser's model gave, so its size is a lower limit. Atoms' moments are Hirshfeld's. Where a molecule has no bound empty level, its LUMO is a state of its box. A d band's centre is taken from 10 eV below the Fermi level to 5 eV above. The dipole is the whole cell's, and is positive where its positive end is on top.", "in_order": [{"state": "the surface before the step", "is": "a minimum", "energy_eV": 0.0, "lengths_Å": {"Rh65–Cl67": 3.81, "Rh57–Cl67": 2.41, "Rh53–Cl67": 2.38}, "bonded_neighbours_Å": {"Rh53": "Cl67 2.38, 9 Rh at 2.65 to 2.71", "Rh57": "Cl67 2.41, 9 Rh at 2.65 to 2.71", "Rh65": "Cl66 2.34, Rh55 2.43, Rh56 2.43, Rh51 2.67", "Cl67": "Rh53 2.38, Rh57 2.41"}, "bader_charges_e": {"Rh53": 0.12, "Rh57": 0.12, "Rh65": 0.24, "Cl67": -0.42}, "moments_muB": {"cell": 3.36, "Rh53": -0.12, "Rh57": -0.14, "Rh65": -0.21, "Cl67": -0.01}, "work_function_eV": 5.19, "d_band_centres_from_the_fermi_level_eV": {"Rh53": -2.2, "Rh57": -2.13, "Rh65": -1.45}, "cell's_moment_by_method_muB": {"r²SCAN+rVV10": 3.4, "rev-vdW-DF2": 0.0, "RPBE": 0.0}, "dipole_e_Å": 0.01}, {"state": "the path's start", "is": "a minimum", "energy_eV": 0.0, "lengths_Å": {"Rh65–Cl67": 3.35, "Rh57–Cl67": 2.41, "Rh53–Cl67": 2.41}, "other_bonds_since_the_reactants": "Rh52–Rh65 and Rh55–Cl66 formed, and Rh55–Rh65 and Rh60–Cl66 parted"}, {"state": "the saddle", "is": "a saddle", "energy_eV": 0.05, "lengths_Å": {"Rh65–Cl67": 2.66, "Rh57–Cl67": 2.64, "Rh53–Cl67": 2.4}, "angles_deg": {"Rh57–Cl67–Rh65": 105, "Rh53–Cl67–Rh65": 91}, "imaginary_wavenumber_per_cm": 83, "bonded_neighbours_Å": {"Rh53": "Cl67 2.40, 9 Rh at 2.64 to 2.74", "Rh57": "Cl67 2.64, 9 Rh at 2.65 to 2.73", "Rh65": "Cl66 2.31, Cl67 2.66, Rh56 2.42, Rh51 2.62, Rh52 2.69", "Cl67": "Rh53 2.40, Rh57 2.64, Rh65 2.66"}, "bader_charges_e": {"Rh53": 0.11, "Rh57": 0.08, "Rh65": 0.34, "Cl67": -0.45}, "moments_muB": {"cell": 3.77, "Rh53": -0.15, "Rh57": -0.19, "Rh65": 0.29, "Cl67": 0.01}, "work_function_eV": 5.15, "dipole_e_Å": 0.03, "other_bonds_since_the_reactants": "Rh52–Rh65 and Rh55–Cl66 formed, and Rh55–Rh65 and Rh60–Cl66 parted"}, {"state": "the path's end", "is": "a minimum", "energy_eV": -0.26, "lengths_Å": {"Rh65–Cl67": 2.3, "Rh57–Cl67": 3.68, "Rh53–Cl67": 2.37}, "bonded_neighbours_Å": {"Rh53": "Cl67 2.37, 9 Rh at 2.64 to 2.74", "Rh57": "9 Rh at 2.62 to 2.70", "Rh65": "Cl66 2.30, Cl67 2.30, Rh56 2.44, Rh52 2.67, Rh51 2.71", "Cl67": "Rh65 2.30, Rh53 2.37"}, "bader_charges_e": {"Rh53": 0.12, "Rh57": 0.01, "Rh65": 0.34, "Cl67": -0.42}, "moments_muB": {"cell": 3.4, "Rh53": -0.12, "Rh57": -0.31, "Rh65": 0.0, "Cl67": 0.0}, "work_function_eV": 5.22, "dipole_e_Å": 0.0, "other_bonds_since_the_reactants": "Rh52–Rh65 and Rh55–Cl66 formed, and Rh52–Cl69, Rh55–Rh65 and Rh60–Cl66 parted"}, {"state": "the surface after the step", "is": "a minimum", "bonded_neighbours_Å": {"Rh53": "Cl69 2.44, 9 Rh at 2.61 to 2.75", "Rh57": "9 Rh at 2.63 to 2.71"}, "bader_charges_e": {"Rh53": 0.08, "Rh57": -0.01}, "moments_muB": {"cell": 2.98, "Rh53": -0.22, "Rh57": -0.4}, "work_function_eV": 5.16, "cell's_moment_by_method_muB": {"r²SCAN+rVV10": 3.0, "rev-vdW-DF2": 0.0, "RPBE": 0.0}, "dipole_e_Å": 0.03}, {"state": "the leaving gas", "is": "a molecule of RhCl₂", "lengths_Å": {"Rh65–Cl67": 2.2}, "bonded_neighbours_Å": {"Rh65": "Cl66 2.20, Cl67 2.20", "Cl67": "Rh65 2.20"}, "bader_charges_e": {"Rh65": 0.88, "Cl67": -0.44}, "moments_muB": {"molecule": 3.0, "Rh65": 2.31, "Cl66": 0.35, "Cl67": 0.35}, "homo_lumo_gap_eV": {"r²SCAN+rVV10": 1.02}}]}, "structures": {"about": "Positions in Å of the reacting groups and the atoms that hold them, with the vacuum along +z. The minima and saddles are r²SCAN+rVV10's. The slab is periodic in its plane, so two bonded atoms may be printed a cell apart.", "the path's start": "Rh51 2.67 1.55 12.49; Rh52 1.36 3.85 12.58; Rh53 2.69 6.22 12.54; Rh55 5.37 1.54 12.58; Rh56 4.02 3.85 12.45; Rh57 5.34 6.17 12.53; Rh65 3.02 2.95 14.52; Cl66 4.97 1.83 14.92; Cl67 4.01 6.14 14.55", "the saddle": "Rh51 2.67 1.58 12.53; Rh52 1.35 3.85 12.58; Rh53 2.68 6.21 12.54; Rh55 5.36 1.54 12.59; Rh56 4.04 3.84 12.39; Rh57 5.33 6.16 12.54; Rh65 3.10 3.22 14.52; Cl66 4.94 1.88 14.90; Cl67 3.77 5.79 14.63", "the path's end": "Rh51 2.66 1.60 12.51; Rh52 1.37 3.83 12.51; Rh53 2.68 6.19 12.58; Rh55 5.35 1.54 12.58; Rh56 4.06 3.88 12.44; Rh57 5.35 6.17 12.48; Rh65 3.00 3.34 14.57; Cl66 4.53 1.64 14.82; Cl67 2.61 5.58 14.87"}, "notes_on_the_results": {"doubts": ["In r²SCAN+rVV10 this slab is slightly lower with weak magnetic moments, which are probably an artefact of the functional."]}, "run_times": ["search for an adatom's site with the learned potential PET-MAD and D3(BJ), 2 runs (70 atoms): 391 to 712 s each on 16 vCPUs (AMD EPYC).", "r²SCAN+rVV10 relaxation, with the learned potential PET-MAD choosing the steps, 10 runs (67 to 70 atoms): 174 to 1,250 s each on 16 vCPUs (AMD EPYC, AMD EPYC 9755, Intel Xeon).", "r²SCAN+rVV10 single point, with a search for lower electronic states, 13 runs (67 to 70 atoms): 517 to 2,405 s each on 16 vCPUs (AMD EPYC, AMD EPYC 9755, Intel Xeon).", "r²SCAN+rVV10 relaxations of a molecule in the DFT code, from several shapes and spins (3 atoms): 1,023 s on 8 vCPUs (AMD EPYC).", "starts for a second search with the learned potential PET-MAD and D3(BJ), 2 runs (70 atoms): 237 to 238 s each on 8 vCPUs (AMD EPYC).", "searches for saddles and their ends with a learned potential, and not DFT, 2 runs (70 atoms): 33 to 52 s each on one shared H100.", "single points on a second search's paths with the learned potential PET-MAD and D3(BJ), 2 runs (70 atoms): 39 to 44 s each on 4 vCPUs (Intel Xeon).", "search for the step's paths with the learned potential PET-MAD and D3(BJ), 2 runs (70 atoms): 1,291 to 1,881 s each on 16 vCPUs (AMD EPYC, Intel Xeon).", "r²SCAN+rVV10 search for saddles and their ends in the DFT code, with the learned potential PET-MAD choosing the steps (70 atoms): 7,214 s on 16 vCPUs (AMD EPYC).", "relaxations with the learned potential PET-MAD and D3(BJ) (67 atoms): 260 s on 8 vCPUs (Intel Xeon).", "r²SCAN+rVV10 relaxation of a molecule in the DFT code, with the learned potential PET-MAD choosing the steps, 2 runs (3 atoms): 106 to 151 s each on 8 vCPUs (AMD EPYC).", "r²SCAN+rVV10 single point of a molecule in the DFT code, with a search for lower electronic states, 3 runs (3 atoms): 58 to 91 s each on 8 vCPUs (AMD EPYC).", "rev-vdW-DF2 single point of a molecule in the DFT code, with a search for lower electronic states (3 atoms): 35 s on 8 vCPUs (Intel Xeon).", "RPBE single point of a molecule in the DFT code, with a search for lower electronic states (3 atoms): 50 s on 8 vCPUs (AMD EPYC).", "rev-vdW-DF2 single point, with a search for lower electronic states, 2 runs (70 atoms): 208 to 473 s each on 16 vCPUs (AMD EPYC).", "RPBE single point, with a search for lower electronic states, 2 runs (70 atoms): 193 to 267 s each on 16 vCPUs (AMD EPYC, Intel Xeon).", "r²SCAN+rVV10 single point, with a search for lower electronic states, 2 runs (70 atoms): 989 to 1,149 s each on 60 vCPUs (Intel Xeon).", "rev-vdW-DF2 single points on 3 structures in the DFT code, with a search for lower electronic states (70 atoms): 482 s on 16 vCPUs (AMD EPYC).", "RPBE single points on 3 structures in the DFT code, with a search for lower electronic states (70 atoms): 565 s on 16 vCPUs (AMD EPYC).", "r²SCAN+rVV10 single points on 3 structures in the DFT code, with a search for lower electronic states (70 atoms): 2,888 s on 60 vCPUs (Intel Xeon).", "r²SCAN+rVV10 force constants by finite differences in the DFT code, 4 runs (67 to 70 atoms): 1,949 to 5,172 s each on 16 vCPUs (AMD EPYC, Intel Xeon).", "r²SCAN+rVV10 force constants by finite differences in the DFT code (3 atoms): 215 s on 8 vCPUs (Intel Xeon)."]}